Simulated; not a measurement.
{"formula": "K3NaFeCl6", "space_group": "C2/c", "property": "magnetic ground state among collinear orders", "method": {"name": "r²SCAN+U+rVV10 (U = 2.5 eV on Fe)", "program": "dft", "known_error": "On oxides and halides with a U in our tests, it told rightly whether a magnet has a net moment or is an antiferromagnet in 158 of 184, missed measured ordered moments by 0.3 μB on average, and gave an order to 10 of 11 that really have none. Its competing phases and elements may have used one too. Put on one zero, their energies agreed within 0.13 meV per atom in nine of ten, but about one magnetic run in fifty ended in another state."}, "notes": ["The moments are spins alone, and a site's is that within a sphere whose radius is about 0.4 of its atom's shortest bond.", "A label such as Cl1 counts that element's sites, in the structure's order.", "The crystal's structure is within 0.1 Å of space group R-3c.", "In our tests on five chlorides and bromides, the gap in r²SCAN with a U was up to 1.5 eV too narrow.", "With a U, an order of the d orbitals can distort a crystal far more than it really does."], "caution": "Some of these results are doubtful; see the notes after them.", "structure": {"cell": {"a": 11.337, "b": 11.904, "c": 8.281, "beta": 93.09}, "sites": [["K", "4e", 0, 0.1283, 0.25], ["K", "8f", 0.1914, 0.4383, 0.3727], ["Na", "4e", 0, 0.7489, 0.25], ["Fe", "4c", 0.25, 0.25, 0], ["Cl", "8f", 0.0661, 0.3555, 0.0464], ["Cl", "8f", 0.1263, 0.083, 0.9188], ["Cl", "8f", 0.2314, 0.314, 0.7084]], "relaxed_in": "r²SCAN+U+rVV10 (U = 2.5 eV on Fe)", "starting_structure": "a measured one from the Crystallography Open Database"}, "values": {"magnetic_order": "antiferromagnetic", "kind_of_order_is_decided_in_this_method": false, "net_moment_μB_per_formula_unit": 0.0, "site_moments_μB": {"Fe": [3.62, -3.62], "Cl1": [0.03, -0.03]}, "list_of_orders": [{"order": "spins opposed in all of the Fe–Fe pairs at 6.84 Å, all at 7.20 Å and none at 7.25 Å", "energy_meV_per_magnetic_atom": -0.4}, {"order": "spins opposed in all of the Fe–Fe pairs at 6.84 Å, none at 7.20 Å and half at 7.25 Å", "energy_meV_per_magnetic_atom": -0.3}, {"order": "spins opposed in none of the Fe–Fe pairs at 6.84 Å, all at 7.20 Å and half at 7.25 Å", "energy_meV_per_magnetic_atom": -0.2}, {"order": "the ground state's order (spins opposed in all of the Fe–Fe pairs at 6.84 Å, all at 7.20 Å and all at 7.25 Å)", "energy_meV_per_magnetic_atom": -0.2}, {"order": "parallel spins", "energy_meV_per_magnetic_atom": 0}]}, "ground_state": {"method": "r²SCAN+U+rVV10", "program": "dft", "energy_above_hull_meV_per_atom": 0}, "notes_on_the_results": {"notes": ["By their coarse meshes of k-points, the list's energies can be several meV off.", "The lowest orders that were compared lie within 1 meV per magnetic atom of each other, so in this method the crystal would order only below about 10 K, if at all, unless other pairs of spins couple more strongly.", "In a separate calculation of its elastic constants at 0 K, a strain lowered the structure's energy, so it came out mechanically unstable. These values are for it undistorted.", "The crystal's relaxation began in space group R-3c with 22 atoms in the primitive cell, and didn't keep that symmetry.", "The magnetic order is undecided, since the lowest states are too close to rank with confidence. One of them has a net moment of 4.0 μB per formula unit, and the values are for another. Spins are opposed in all of the Fe–Fe pairs at 6.84 Å and in all at 7.20 Å. The spins form alternating (001) layers, 4.1 Å apart. With its spins parallel, the net moment is 4.00 μB per formula unit, which counts the spin outside the spheres too.", "This is the lowest state found from eight collinear starts. The list's distances and energies, per Fe, are from rougher runs with fewer k-points, on the structure relaxed from parallel spins. With the full k-points, and relaxed only where that promised a gain, this state lies 0.2 meV per Fe below parallel spins. Relaxing this order promised next to no gain, so its structure is the one to which the parallel start relaxed. The order that is lowest in the list has no final run to set against this one, so the pattern of the opposed spins is in doubt. The gap depends on the order: in r²SCAN+U+rVV10 and on the same k-points, another state, with a net moment of 4.0 μB per formula unit, has a gap that is 0.09 eV narrower. The list leaves out further states, from −0.2 up.", "The electrons with a U may settle in several states, and this is the lowest that a search found in this cell. The orbitals with a U have less symmetry than the starting structure, and the atoms were free to follow. A run that starts from free atoms' orbitals, with high parallel spins, ends instead in another insulating state. That lies 3 meV per atom above the lowest state that a search of the orbitals finds, with both on a starting guess that a learned potential had relaxed and DFT hadn't."]}}